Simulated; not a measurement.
{"formula": "Ba2SiTe4", "space_group": "P2_1/m", "property": "electric field gradients and quadrupole couplings", "method": {"name": "r²SCAN+rVV10", "program": "dft", "known_error": "In our tests on 74 crystals, 83 quadrupole couplings of various elements lay typically 10% from the measured ones, and within 25% four times in five, though small ones can be far off."}, "notes": ["The gradients are for atoms at rest. Vzz is the tensor's principal value of largest size. A coupling is the size of eQVzz/h, for the isotope's tabulated quadrupole moment Q (Stone, IAEA, INDC(NDS)-0833, 2021). A site's number counts its element's sites in the structure's order.", "Spin–orbit coupling is left out, which can move the gradients at and beside Te. In our tests it moved some heavy elements' by next to nothing, and Bi's in Bi₂Se₃ by over half.", "The remaining notes are on the crystal's structure and ground state.", "The gap in r²SCAN+rVV10 is typically 20 to 30% too narrow, by our tests.", "With spin–orbit coupling a gap in r²SCAN+rVV10 is usually too narrow, so it needn't be nearer the real one than the gap without."], "caution": "Some of these results are doubtful; see the notes after them.", "structure": {"cell": {"a": 7.493, "b": 7.603, "c": 9.628, "beta": 108.83}, "sites": [["Ba", "2e", 0.2179, 0.25, 0.05], ["Ba", "2e", 0.278, 0.25, 0.5747], ["Si", "2e", 0.7909, 0.25, 0.2075], ["Te", "2e", 0.5927, 0.25, 0.3741], ["Te", "2e", 0.6252, 0.25, 0.9351], ["Te", "4f", 0.0091, 0.5075, 0.2699]], "relaxed_in": "r²SCAN+rVV10", "starting_structure": "a calculated one from the Materials Project"}, "values": {"sites": {"Ba1": {"Vzz_1e21_V_per_m2": -5.73, "asymmetry": 0.19, "Vzz_axis": "at 29° to its shortest bond (to Te)", "isotope": "137Ba", "quadrupole_coupling_size_MHz": 32.7, "highest_NQR_line_MHz": 16.4}, "Ba2": {"Vzz_1e21_V_per_m2": 3.51, "asymmetry": 0.43, "Vzz_axis": "at 61° to its shortest bond (to Te)", "isotope": "137Ba", "quadrupole_coupling_size_MHz": 20.0, "highest_NQR_line_MHz": 10.3}, "Si": {"Vzz_1e21_V_per_m2": -0.78, "asymmetry": 0.85}, "Te1": {"Vzz_1e21_V_per_m2": 44.1, "asymmetry": 0.19}, "Te2": {"Vzz_1e21_V_per_m2": 45.3, "asymmetry": 0.12}, "Te3": {"Vzz_1e21_V_per_m2": 43.7, "asymmetry": 0.03}}}, "ground_state": {"method": "r²SCAN+rVV10", "program": "dft", "energy_above_hull_meV_per_atom": 3, "magnetic_order": "none"}, "notes_on_the_results": {"notes": ["Where the asymmetry is near 1, Vzz's sign and axis say little.", "The remaining notes are on the crystal's structure and ground state.", "Learned potentials relaxed some other structures of this formula and put them higher, and DFT didn't calculate them, so one may still be lower."]}, "run_times": {"this_property": ["r²SCAN+rVV10 single point with electric field gradients (14 atoms, 80 k-points): 11 s on 16 vCPUs (AMD EPYC)."]}}